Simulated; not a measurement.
{"formula": "Pd2OF3", "space_group": "Pm", "property": "orbital make-up of the electronic states", "method": {"name": "r²SCAN, with Löwdin's projections of the states", "program": "our DFT code", "known_error": "In our tests on 61 crystals, our DFT code and VASP agreed within 0.05 eV on a centre and 1 point on a share nine times in ten, but another choice of orbitals often changes a share by 10 to 60% of itself, and typically moves a centre by 0.1 eV, or by 0.3 for an early metal's d and 0.7 for a metal's p."}, "notes": ["Our DFT code projects the states on free atoms' orbitals, made orthogonal by Löwdin's method, and our own script averages over energy, so counts and shares are approximate.", "A shell's centre is the mean energy of the middle 80% of its filled states, over all its element's atoms, and its marks are the means around their 10% and 90% points. Its count includes its share of the bonds, so a formally empty shell has one too.", "What a shell has below the lowest energy that is counted, as in the 2s bands of N, O and F, is left out, so its count can be short.", "Energies are from the Fermi level, and states are counted down to −12 eV. A shell may have gaps between its marks, so its centre is a mean and needn't be a level. Weight in a distant band can pull a mark far out, and the centre too.", "Densities of states are of both spins, and are converged to about 5%, except beside narrow peaks and in dips. Those at the Fermi level are averaged over about 0.1 eV, so beside a steep edge they take in its tail.", "The rest of the states lies in shells that aren't named, such as most elements' outer s, or in no orbital, as between the atoms. Most metals' empty p shells aren't projected on, so their neighbours' counts and shares take in part of that weight.", "The remaining notes are on the crystal's structure and ground state.", "Without a U, r²SCAN can turn an insulating oxide or halide with moments into a metal.", "r²SCAN can give a metal moments that are too large, or that the real one lacks, and can choose the wrong order."], "values": {"filled_shells": {"Pd 4d": {"electrons_per_atom": 8.2, "centre_eV": -3.06, "lower_mark_eV": -6.6, "upper_mark_eV": -1.2}, "O 2p": {"electrons_per_atom": 4.7, "centre_eV": -4.26, "lower_mark_eV": -6.8, "upper_mark_eV": -0.8}, "F 2p": {"electrons_per_atom": 5.6, "centre_eV": -5.31, "lower_mark_eV": -7.0, "upper_mark_eV": -2.7}}, "states_at_the_fermi_level_per_eV_per_atom": 0.1, "mean_states_per_eV_per_atom_in_ranges_from_the_fermi_level": {"−1.5 to 0 eV": 0.44, "−0.3 to 0 eV": 0.2, "0 to 0.3 eV": 0.083, "0 to 1.5 eV": 0.43}, "shares_at_the_fermi_level_percent": {"Pd 4d": 52, "O 2p": 28, "F 2p": 13, "the rest": 7}, "states_at_the_fermi_level_per_eV_per_atom_of_its_element": {"Pd 4d": 0.16, "O 2p": 0.17, "F 2p": 0.026}}, "structure": {"cell": {"a": 4.905, "b": 3.14, "c": 5.038, "beta": 95.04}, "sites": [["Pd", "1a", 0, 0, 0], ["Pd", "1b", 0.4685, 0.5, 0.4703], ["O", "1a", 0.2393, 0, 0.3447], ["F", "1a", 0.713, 0, 0.6449], ["F", "1b", 0.2241, 0.5, 0.8239], ["F", "1b", 0.7553, 0.5, 0.1593]], "relaxed_in": "r²SCAN", "starting_structure": "a calculated one from the Open Quantum Materials Database"}, "ground_state": {"method": "r²SCAN", "program": "our DFT code", "energy_above_hull_meV_per_atom": 72, "magnetic_order": "antiferromagnetic"}, "notes_on_the_results": {"notes": ["Within 1.5 eV of the Fermi level the density of states, per eV and atom and averaged over about 0.1 eV, is highest (1.06) at −0.95 eV. It stays above half of that from −1.13 to −0.73 eV. Within 1.5 eV of the Fermi level it is lowest (0.074) at +0.10 eV."]}, "run_times": {"this_property": ["Our DFT code, r²SCAN single point with density of states (12 atoms, 330 k-points, 1,890-point k-mesh for the density of states, spin-polarised): 63 s on 16 vCPUs (AMD EPYC)."]}}